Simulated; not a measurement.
{"formula": "PmBr2Cl", "space_group": "Cmcm", "property": "band gap", "method": {"name": "HSE06, without phonons or spin–orbit coupling", "program": "our DFT code"}, "notes": ["Real 4f levels can lie within the gap, and absorb light below it.", "Coordinates of k are in the reciprocal axes of the conventional cell.", "The remaining notes are on the crystal's structure and ground state.", "Pm is calculated as trivalent, with its 4f electrons held in the core, so their moment and levels are left out. Its PAW file is pslibrary's, regenerated with an added f projector that was set by agreement with VASP."], "structure": {"cell": {"a": 4.009, "b": 12.466, "c": 9.059}, "sites": [["Pm", "4c", 0, 0.2412, 0.25], ["Br", "8f", 0, 0.141, 0.5641], ["Cl", "4c", 0, 0.5918, 0.25]], "relaxed_in": "r²SCAN+rVV10", "starting_structure": "a calculated one from the Alexandria database"}, "values": {"band_gap_eV": 4.13, "gap_type": "indirect", "valence_top_at": "Γ", "conduction_bottom_at": "zone-boundary point k = (0, 1, 0)", "least_direct_gap_eV": 4.32, "least_direct_gap_at": "zone-boundary point k = (0, 1, 0)"}, "ground_state": {"method": "r²SCAN+rVV10", "program": "our DFT code", "energy_above_hull_meV_per_atom": 10, "band_gap_eV": 3.42, "magnetic_order_without_4f_moments": "none"}, "notes_on_the_results": {"on_the_method": {"known_error": "In our tests on ten ionic halides to which it gave 4 to 6 eV, HSE06 was 1.1 to 2.6 eV narrower than the measured band gap."}}, "run_times": {"this_property": ["Our DFT code, HSE06 single point with band energies (8 atoms, 24 k-points, bands at 2 k-points): 22 s on 16 vCPUs (Intel Xeon)."]}}